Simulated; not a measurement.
{"material": "amorphous Pr₀.₇La₀.₃O₀.₉₁N₀.₃₉ on GaN", "family": "amorphous insulators on GaN and silicon carbide", "design": {"channel": "GaN", "host": "Pr", "guest": "La", "share": 0.3, "nitrogen": 0.3}, "what": "one periodic stack of partly crystallised Pr₀.₇La₀.₃O₀.₉₁N₀.₃₉ and GaN(0001), with two interfaces", "formula": "Ga120La13Pr30H18N139O45", "method": "Quenched from the melt with the learned potential PET-MAD, and partly relaxed in r²SCAN (our DFT code) with the channel's inner planes held. The barriers use this stack's line-up, HSE06 edges for the channel, and dielectric-dependent PBE0 edges for the vibrating glass. The channel is two mirrored halves, whose backs are capped with hydrogen and face each other across a gap.", "check_against_measurements": {"summary": "Barriers for holes were compared with 18 photoemission values from three groups, mostly of simple oxides on GaN. A change of insulator within one group's values was 0.63 eV off, against 1.03 eV for predicting no change, but among the metal oxides alone it was hardly better than predicting no change. Barriers for electrons failed the same check (1.6 eV off, no better than no change), and oxynitrides, the interface's own dipole and the other properties are unchecked.", "properties": {"barrier for holes": {"bar": "missed, with an error in a change of 0.63 eV, where 0.5 was allowed and predicting no change gives 1.03", "least_change_taken_as_resolved": "0.65 eV"}}, "failed": {"barrier for electrons": "an error in a change of 1.63 eV, against a bar of 0.50 and 1.60 for predicting no change"}}, "known_limit": "Against 12 measured cases on GaN and SiC, ten of this method's conduction edges were within about 0.8 eV, as often high as low. MgO's was about 3 eV too low, and that of an oxide of Al and Ti 1.5 eV too high. So a change in the barrier for electrons between insulators was no better than predicting none. Where our DFT code holds a lanthanide's 4f shell in the core, it uses pslibrary's PAW files with an added f projector. That projector was set by agreement with VASP, so a repeat in VASP isn't wholly independent.", "caveats": ["The learned potential treated Pr as La. DFT has Pr with its 4f shell in the core, so the edges leave out any 4f levels.", "By our own rule, a cell is partly crystallised if its cations' strongest Bragg peak is over half a perfect crystal's. Glassy ones have 0.15 to 0.4 of it, and some lie between.", "The hybrid's gaps of these glasses can miss those of real films by about 2 eV either way. Silica's is 9.9 eV against a measured 8.9 (Afanas'ev and Stesmans, 2000), and MgO's barriers on GaN are 2.3 eV for holes and 0.1 for electrons, against a measured 1.2 and 2.8 (Supardan and colleagues, 2019)."], "quench_ps": 13.8, "partly_crystallised": true, "strongest_bragg_peak_of_the_cations": 0.525, "barriers_ev": {"electrons": 0.088, "holes": -0.413}, "r2scan_gap_at_one_k_point_ev": 0.068, "largest_force_left_ev_angstrom": 0.316, "structure_from_learned_potential": {"lattice_angstrom": [[9.567, 5.524, 0.0], [-9.567, 5.524, 0.0], [0.0, 0.0, 49.879]], "sites_fractional": [["Ga", 0.0003, 0.491, 0.563], ["Ga", 0.1559, 0.814, 0.5619], ["Ga", 0.008, 0.003, 0.5628], ["Ga", 0.1658, 0.3302, 0.5635], ["Ga", 0.344, 0.6692, 0.5635], ["Ga", 0.3365, 0.1706, 0.5638], ["Ga", 0.5008, 0.5016, 0.5557], ["Ga", 0.6786, 0.8653, 0.5656], ["Ga", 0.4908, 0.9972, 0.5653], ["Ga", 0.6732, 0.3421, 0.5611], ["Ga", 0.8341, 0.6702, 0.5542], ["Ga", 0.8185, 0.147, 0.5638], ["N", 0.1707, 0.6563, 0.5499], ["N", 0.3237, 0.994, 0.5513], ["N", 0.1726, 0.1692, 0.5498], ["N", 0.3328, 0.499, 0.5496], ["N", 0.5035, 0.8392, 0.5504], ["N", 0.5028, 0.3357, 0.549], ["N", 0.6669, 0.677, 0.5533], ["N", 0.8447, 0.0001, 0.5476], ["N", 0.6601, 0.1662, 0.5512], ["N", 0.8408, 0.5056, 0.5484], ["N", 0.0018, 0.8349, 0.5485], ["N", 0.9918, 0.3202, 0.5508], ["Ga", 0.1673, 0.6651, 0.5105], ["Ga", 0.3327, 0.9994, 0.5113], ["Ga", 0.1675, 0.1672, 0.5107], ["Ga", 0.3303, 0.4997, 0.5098], ["Ga", 0.5003, 0.8346, 0.511], ["Ga", 0.4994, 0.331, 0.5094], ["Ga", 0.6663, 0.67, 0.5091], ["Ga", 0.8352, 0.0006, 0.5097], ["Ga", 0.6658, 0.1653, 0.511], ["Ga", 0.8349, 0.4985, 0.509], ["Ga", 0.0033, 0.837, 0.5091], ["Ga", 0.9984, 0.3303, 0.5111], ["N", 0.0, 0.5, 0.4976], ["N", 0.1667, 0.8333, 0.4976], ["N", 0.0, 0.0, 0.4976], ["N", 0.1667, 0.3333, 0.4976], ["N", 0.3333, 0.6667, 0.4976], ["N", 0.3333, 0.1667, 0.4976], ["N", 0.5, 0.5, 0.4976], ["N", 0.6667, 0.8333, 0.4976], ["N", 0.5, 0.0, 0.4976], ["N", 0.6667, 0.3333, 0.4976], ["N", 0.8333, 0.6667, 0.4976], ["N", 0.8333, 0.1667, 0.4976], ["Ga", 0.0, 0.5, 0.4584], ["Ga", 0.1667, 0.8333, 0.4584], ["Ga", 0.0, 0.0, 0.4584], ["Ga", 0.1667, 0.3333, 0.4584], ["Ga", 0.3333, 0.6667, 0.4584], ["Ga", 0.3333, 0.1667, 0.4584], ["Ga", 0.5, 0.5, 0.4584], ["Ga", 0.6667, 0.8333, 0.4584], ["Ga", 0.5, 0.0, 0.4584], ["Ga", 0.6667, 0.3333, 0.4584], ["Ga", 0.8333, 0.6667, 0.4584], ["Ga", 0.8333, 0.1667, 0.4584], ["N", 0.1667, 0.6667, 0.4455], ["N", 0.3333, 1.0, 0.4455], ["N", 0.1667, 0.1667, 0.4455], ["N", 0.3333, 0.5, 0.4455], ["N", 0.5, 0.8333, 0.4455], ["N", 0.5, 0.3333, 0.4455], ["N", 0.6667, 0.6667, 0.4455], ["N", 0.8333, 1.0, 0.4455], ["N", 0.6667, 0.1667, 0.4455], ["N", 0.8333, 0.5, 0.4455], ["N", 0.0, 0.8333, 0.4455], ["N", 1.0, 0.3333, 0.4455], ["Ga", 0.1667, 0.6667, 0.4063], ["Ga", 0.3333, 1.0, 0.4063], ["Ga", 0.1667, 0.1667, 0.4063], ["Ga", 0.3333, 0.5, 0.4063], ["Ga", 0.5, 0.8333, 0.4063], ["Ga", 0.5, 0.3333, 0.4063], ["Ga", 0.6667, 0.6667, 0.4063], ["Ga", 0.8333, 1.0, 0.4063], ["Ga", 0.6667, 0.1667, 0.4063], ["Ga", 0.8333, 0.5, 0.4063], ["Ga", 0.0, 0.8333, 0.4063], ["Ga", 1.0, 0.3333, 0.4063], ["N", 0.0, 0.5, 0.3935], ["N", 0.1667, 0.8333, 0.3935], ["N", 0.0, 0.0, 0.3935], ["N", 0.1667, 0.3333, 0.3935], ["N", 0.3333, 0.6667, 0.3935], ["N", 0.3333, 0.1667, 0.3935], ["N", 0.5, 0.5, 0.3935], ["N", 0.6667, 0.8333, 0.3935], ["N", 0.5, 0.0, 0.3935], ["N", 0.6667, 0.3333, 0.3935], ["N", 0.8333, 0.6667, 0.3935], ["N", 0.8333, 0.1667, 0.3935], ["Ga", 0.0, 0.5, 0.3542], ["Ga", 0.1667, 0.8333, 0.3542], ["Ga", 0.0, 0.0, 0.3542], ["Ga", 0.1667, 0.3333, 0.3542], ["Ga", 0.3333, 0.6667, 0.3542], ["Ga", 0.3333, 0.1667, 0.3542], ["Ga", 0.5, 0.5, 0.3542], ["Ga", 0.6667, 0.8333, 0.3542], ["Ga", 0.5, 0.0, 0.3542], ["Ga", 0.6667, 0.3333, 0.3542], ["Ga", 0.8333, 0.6667, 0.3542], ["Ga", 0.8333, 0.1667, 0.3542], ["N", 0.1667, 0.6667, 0.3414], ["N", 0.3333, 1.0, 0.3414], ["N", 0.1667, 0.1667, 0.3414], ["N", 0.3333, 0.5, 0.3414], ["N", 0.5, 0.8333, 0.3414], ["N", 0.5, 0.3333, 0.3414], ["N", 0.6667, 0.6667, 0.3414], ["N", 0.8333, 1.0, 0.3414], ["N", 0.6667, 0.1667, 0.3414], ["N", 0.8333, 0.5, 0.3414], ["N", 0.0, 0.8333, 0.3414], ["N", 1.0, 0.3333, 0.3414], ["H", 0.3333, 1.0, 0.321], ["H", 0.1667, 0.1667, 0.321], ["H", 0.3333, 0.5, 0.321], ["H", 0.5, 0.8333, 0.321], ["H", 0.6667, 0.6667, 0.321], ["H", 0.6667, 0.1667, 0.321], ["H", 0.8333, 0.5, 0.321], ["H", 0.0, 0.8333, 0.321], ["H", 1.0, 0.3333, 0.321], ["Ga", 0.0281, 0.509, 0.001], ["Ga", 0.1655, 0.8376, 0.0086], ["Ga", 0.9994, 0.0003, 0.9978], ["Ga", 0.1681, 0.3338, 0.0101], ["Ga", 0.3124, 0.6569, 0.9996], ["Ga", 0.3358, 0.1802, 0.9983], ["Ga", 0.5068, 0.5027, 0.0072], ["Ga", 0.6597, 0.8305, 0.9944], ["Ga", 0.4911, 0.9898, 0.9986], ["Ga", 0.6798, 0.3325, 0.9965], ["Ga", 0.8383, 0.6621, 0.9947], ["Ga", 0.8453, 0.1735, 0.9954], ["N", 0.1702, 0.6771, 0.0176], ["N", 0.3336, 0.0087, 0.012], ["N", 0.1641, 0.1637, 0.0139], ["N", 0.3376, 0.5024, 0.0138], ["N", 0.4908, 0.8226, 0.0111], ["N", 0.5099, 0.3357, 0.0127], ["N", 0.6745, 0.6708, 0.0111], ["N", 0.8306, 0.9982, 0.01], ["N", 0.6659, 0.1587, 0.0103], ["N", 0.8472, 0.5011, 0.0108], ["N", 0.9952, 0.8332, 0.0121], ["N", 0.0017, 0.3345, 0.015], ["Ga", 0.1667, 0.6662, 0.0552], ["Ga", 0.3363, 0.0029, 0.0526], ["Ga", 0.1658, 0.1627, 0.0532], ["Ga", 0.3352, 0.5028, 0.0542], ["Ga", 0.4999, 0.8323, 0.0509], ["Ga", 0.5021, 0.3318, 0.0525], ["Ga", 0.6712, 0.6711, 0.0516], ["Ga", 0.8323, 0.0003, 0.0501], ["Ga", 0.6673, 0.1658, 0.0504], ["Ga", 0.8347, 0.5005, 0.0506], ["Ga", 0.9963, 0.8328, 0.0524], ["Ga", 0.9961, 0.3325, 0.0537], ["N", 0.0, 0.5, 0.0649], ["N", 0.1667, 0.8333, 0.0649], ["N", 0.0, 0.0, 0.0649], ["N", 0.1667, 0.3333, 0.0649], ["N", 0.3333, 0.6667, 0.0649], ["N", 0.3333, 0.1667, 0.0649], ["N", 0.5, 0.5, 0.0649], ["N", 0.6667, 0.8333, 0.0649], ["N", 0.5, 0.0, 0.0649], ["N", 0.6667, 0.3333, 0.0649], ["N", 0.8333, 0.6667, 0.0649], ["N", 0.8333, 0.1667, 0.0649], ["Ga", 0.0, 0.5, 0.1041], ["Ga", 0.1667, 0.8333, 0.1041], ["Ga", 0.0, 0.0, 0.1041], ["Ga", 0.1667, 0.3333, 0.1041], ["Ga", 0.3333, 0.6667, 0.1041], ["Ga", 0.3333, 0.1667, 0.1041], ["Ga", 0.5, 0.5, 0.1041], ["Ga", 0.6667, 0.8333, 0.1041], ["Ga", 0.5, 0.0, 0.1041], ["Ga", 0.6667, 0.3333, 0.1041], ["Ga", 0.8333, 0.6667, 0.1041], ["Ga", 0.8333, 0.1667, 0.1041], ["N", 0.1667, 0.6667, 0.117], ["N", 0.3333, 1.0, 0.117], ["N", 0.1667, 0.1667, 0.117], ["N", 0.3333, 0.5, 0.117], ["N", 0.5, 0.8333, 0.117], ["N", 0.5, 0.3333, 0.117], ["N", 0.6667, 0.6667, 0.117], ["N", 0.8333, 1.0, 0.117], ["N", 0.6667, 0.1667, 0.117], ["N", 0.8333, 0.5, 0.117], ["N", 0.0, 0.8333, 0.117], ["N", 1.0, 0.3333, 0.117], ["Ga", 0.1667, 0.6667, 0.1562], ["Ga", 0.3333, 1.0, 0.1562], ["Ga", 0.1667, 0.1667, 0.1562], ["Ga", 0.3333, 0.5, 0.1562], ["Ga", 0.5, 0.8333, 0.1562], ["Ga", 0.5, 0.3333, 0.1562], ["Ga", 0.6667, 0.6667, 0.1562], ["Ga", 0.8333, 1.0, 0.1562], ["Ga", 0.6667, 0.1667, 0.1562], ["Ga", 0.8333, 0.5, 0.1562], ["Ga", 0.0, 0.8333, 0.1562], ["Ga", 1.0, 0.3333, 0.1562], ["N", 0.0, 0.5, 0.169], ["N", 0.1667, 0.8333, 0.169], ["N", 0.0, 0.0, 0.169], ["N", 0.1667, 0.3333, 0.169], ["N", 0.3333, 0.6667, 0.169], ["N", 0.3333, 0.1667, 0.169], ["N", 0.5, 0.5, 0.169], ["N", 0.6667, 0.8333, 0.169], ["N", 0.5, 0.0, 0.169], ["N", 0.6667, 0.3333, 0.169], ["N", 0.8333, 0.6667, 0.169], ["N", 0.8333, 0.1667, 0.169], ["Ga", 0.0, 0.5, 0.2083], ["Ga", 0.1667, 0.8333, 0.2083], ["Ga", 0.0, 0.0, 0.2083], ["Ga", 0.1667, 0.3333, 0.2083], ["Ga", 0.3333, 0.6667, 0.2083], ["Ga", 0.3333, 0.1667, 0.2083], ["Ga", 0.5, 0.5, 0.2083], ["Ga", 0.6667, 0.8333, 0.2083], ["Ga", 0.5, 0.0, 0.2083], ["Ga", 0.6667, 0.3333, 0.2083], ["Ga", 0.8333, 0.6667, 0.2083], ["Ga", 0.8333, 0.1667, 0.2083], ["N", 0.1667, 0.6667, 0.2211], ["N", 0.3333, 1.0, 0.2211], ["N", 0.1667, 0.1667, 0.2211], ["N", 0.3333, 0.5, 0.2211], ["N", 0.5, 0.8333, 0.2211], ["N", 0.5, 0.3333, 0.2211], ["N", 0.6667, 0.6667, 0.2211], ["N", 0.8333, 1.0, 0.2211], ["N", 0.6667, 0.1667, 0.2211], ["N", 0.8333, 0.5, 0.2211], ["N", 0.0, 0.8333, 0.2211], ["N", 1.0, 0.3333, 0.2211], ["H", 0.3333, 1.0, 0.2416], ["H", 0.1667, 0.1667, 0.2416], ["H", 0.3333, 0.5, 0.2416], ["H", 0.5, 0.8333, 0.2416], ["H", 0.6667, 0.6667, 0.2416], ["H", 0.6667, 0.1667, 0.2416], ["H", 0.8333, 0.5, 0.2416], ["H", 0.0, 0.8333, 0.2416], ["H", 1.0, 0.3333, 0.2416], ["O", 0.0717, 0.2722, 0.7772], ["N", 0.3238, 0.2193, 0.9622], ["O", 0.5756, 0.7963, 0.8277], ["O", 0.4396, 0.9501, 0.9619], ["La", 0.9647, 0.1492, 0.6223], ["La", 0.9942, 0.6975, 0.8063], ["N", 0.6951, 0.3373, 0.9589], ["La", 0.3618, 0.4683, 0.756], ["Pr", 0.3312, 0.4426, 0.8826], ["O", 0.4482, 0.9914, 0.7756], ["O", 0.5258, 0.2373, 0.8086], ["Pr", 0.1768, 0.5381, 0.6258], ["O", 0.3544, 0.4486, 0.8048], ["Pr", 0.552, 0.4464, 0.8177], ["O", 0.8385, 0.8189, 0.8847], ["O", 0.9794, 0.4581, 0.5995], ["O", 0.7841, 0.6438, 0.8297], ["O", 0.7778, 0.8596, 0.7743], ["Pr", 0.2259, 0.803, 0.7539], ["O", 0.3635, 0.1931, 0.6009], ["Pr", 0.5527, 0.2303, 0.7595], ["N", 0.3945, 0.717, 0.8914], ["O", 0.5591, 0.2288, 0.7135], ["Pr", 0.5692, 0.2078, 0.6233], ["O", 0.639, 0.426, 0.6507], ["O", 0.7614, 0.3465, 0.8525], ["O", 0.4449, 0.985, 0.6026], ["N", 0.0541, 0.9513, 0.8037], ["O", 0.4128, 0.4891, 0.6756], ["Pr", 0.1249, 0.2641, 0.9466], ["O", 0.95, 0.0796, 0.6664], ["La", 0.661, 0.1197, 0.9407], ["O", 0.57, 0.6427, 0.7263], ["O", 0.9654, 0.534, 0.897], ["La", 0.5364, 0.8622, 0.6281], ["N", 0.8811, 0.2476, 0.7122], ["O", 0.2025, 0.2348, 0.7301], ["O", 0.6914, 0.3917, 0.5967], ["N", 0.8563, 0.6628, 0.9568], ["N", 0.2812, 0.1847, 0.8518], ["Pr", 0.88, 0.5761, 0.622], ["Pr", 0.4164, 0.0273, 0.6899], ["Pr", 0.5096, 0.2077, 0.8738], ["O", 0.3145, 0.7493, 0.6585], ["N", 0.7341, 0.0122, 0.5958], ["Pr", 0.0839, 0.0356, 0.8776], ["N", 0.1731, 0.5432, 0.7161], ["Pr", 0.1307, 0.2536, 0.8215], ["N", 0.3617, 0.675, 0.7707], ["O", 0.0313, 0.0074, 0.6], ["O", 0.8914, 0.9108, 0.7194], ["O", 0.5112, 0.0253, 0.8476], ["La", 0.315, 0.0168, 0.8183], ["O", 0.1671, 0.906, 0.899], ["O", 0.0871, 0.7467, 0.5966], ["Pr", 0.9279, 0.5, 0.9449], ["O", 0.9867, 0.6116, 0.7636], ["Pr", 0.7578, 0.0047, 0.6948], ["Pr", 0.4032, 0.6958, 0.9398], ["N", 0.2958, 0.1107, 0.6581], ["Pr", 0.1162, 0.3215, 0.6956], ["La", 0.0354, 0.0566, 0.7568], ["O", 0.1748, 0.3361, 0.6002], ["La", 0.9755, 0.3905, 0.7526], ["Pr", 0.774, 0.6739, 0.7453], ["La", 0.604, 0.9056, 0.8714], ["Pr", 0.7978, 0.5926, 0.8746], ["O", 0.3823, 0.6729, 0.6002], ["O", 0.5839, 0.4686, 0.7702], ["Pr", 0.1979, 0.9548, 0.6199], ["O", 0.1481, 0.3469, 0.65], ["N", 0.8857, 0.1188, 0.8407], ["La", 0.759, 0.3352, 0.6871], ["O", 0.1016, 0.234, 0.8997], ["O", 0.1662, 0.4436, 0.8514], ["Pr", 0.5706, 0.8715, 0.7619], ["O", 0.7587, 0.2609, 0.7751], ["O", 0.3554, 0.4666, 0.9278], ["N", 0.1984, 0.8801, 0.7113], ["N", 0.1341, 0.9281, 0.7825], ["Pr", 0.1887, 0.7216, 0.8788], ["O", 0.6298, 0.1033, 0.6605], ["Pr", 0.0727, 0.9727, 0.6851], ["Pr", 0.8359, 0.8378, 0.9363], ["Pr", 0.5248, 0.3791, 0.9401], ["La", 0.65, 0.6008, 0.6791], ["Pr", 0.9261, 0.2955, 0.8767], ["O", 0.5277, 0.9084, 0.7173], ["Pr", 0.4031, 0.6822, 0.696], ["O", 0.7185, 0.1169, 0.8953], ["O", 0.5612, 0.4557, 0.876], ["O", 0.8168, 0.5694, 0.7061], ["Pr", 0.068, 0.6573, 0.6896], ["Pr", 0.2771, 0.007, 0.9418], ["O", 0.0103, 0.7895, 0.6545], ["La", 0.3367, 0.6518, 0.8183], ["O", 0.6279, 0.7974, 0.666], ["N", 0.4725, 0.1705, 0.9183], ["N", 0.171, 0.5644, 0.9694], ["N", 0.634, 0.8116, 0.9565], ["La", 0.8154, 0.8807, 0.8204], ["N", 0.8986, 0.2241, 0.9589], ["O", 0.0278, 0.0122, 0.9604], ["Pr", 0.7109, 0.1805, 0.8192], ["N", 0.1924, 0.7589, 0.8315], ["O", 0.9568, 0.4877, 0.6549], ["Pr", 0.3461, 0.3291, 0.6392]]}, "structure_after_r2scan": {"lattice_angstrom": [[9.567, 5.524, 0.0], [-9.567, 5.524, 0.0], [0.0, 0.0, 49.879]], "sites_fractional": [["Ga", 0.9991, 0.4881, 0.5628], ["Ga", 0.1586, 0.8137, 0.5641], ["Ga", 0.0054, 0.0028, 0.5628], ["Ga", 0.1695, 0.3317, 0.5641], ["Ga", 0.3461, 0.6702, 0.5636], ["Ga", 0.3331, 0.1675, 0.5642], ["Ga", 0.503, 0.5032, 0.5559], ["Ga", 0.6796, 0.8601, 0.5641], ["Ga", 0.4937, 0.0003, 0.564], ["Ga", 0.6747, 0.3373, 0.561], ["Ga", 0.8318, 0.6728, 0.5662], ["Ga", 0.8182, 0.1456, 0.5626], ["N", 0.171, 0.6563, 0.5504], ["N", 0.3243, 0.9942, 0.5512], ["N", 0.1718, 0.1697, 0.5498], ["N", 0.3339, 0.4993, 0.5496], ["N", 0.504, 0.8396, 0.5501], ["N", 0.5028, 0.3347, 0.5498], ["N", 0.6662, 0.677, 0.551], ["N", 0.8445, 0.9994, 0.5468], ["N", 0.6614, 0.1637, 0.5495], ["N", 0.8406, 0.505, 0.5497], ["N", 0.0028, 0.8333, 0.5507], ["N", 0.9942, 0.3189, 0.5507], ["Ga", 0.167, 0.6655, 0.5111], ["Ga", 0.3314, 0.9986, 0.5116], ["Ga", 0.1669, 0.1668, 0.511], ["Ga", 0.3309, 0.4998, 0.51], ["Ga", 0.501, 0.8347, 0.511], ["Ga", 0.4999, 0.331, 0.51], ["Ga", 0.6698, 0.6713, 0.5106], ["Ga", 0.8351, 0.0, 0.5093], ["Ga", 0.6659, 0.1655, 0.5106], ["Ga", 0.8352, 0.5018, 0.5108], ["Ga", 0.0005, 0.8337, 0.5114], ["Ga", 0.9987, 0.3305, 0.5113], ["N", 0.0, 0.5, 0.4976], ["N", 0.1667, 0.8333, 0.4976], ["N", 0.0, 0.0, 0.4976], ["N", 0.1667, 0.3333, 0.4976], ["N", 0.3333, 0.6667, 0.4976], ["N", 0.3333, 0.1667, 0.4976], ["N", 0.5, 0.5, 0.4976], ["N", 0.6667, 0.8333, 0.4976], ["N", 0.5, 0.0, 0.4976], ["N", 0.6667, 0.3333, 0.4976], ["N", 0.8333, 0.6667, 0.4976], ["N", 0.8333, 0.1667, 0.4976], ["Ga", 0.0, 0.5, 0.4584], ["Ga", 0.1667, 0.8333, 0.4584], ["Ga", 0.0, 0.0, 0.4584], ["Ga", 0.1667, 0.3333, 0.4584], ["Ga", 0.3333, 0.6667, 0.4584], ["Ga", 0.3333, 0.1667, 0.4584], ["Ga", 0.5, 0.5, 0.4584], ["Ga", 0.6667, 0.8333, 0.4584], ["Ga", 0.5, 0.0, 0.4584], ["Ga", 0.6667, 0.3333, 0.4584], ["Ga", 0.8333, 0.6667, 0.4584], ["Ga", 0.8333, 0.1667, 0.4584], ["N", 0.1667, 0.6667, 0.4455], ["N", 0.3333, 1.0, 0.4455], ["N", 0.1667, 0.1667, 0.4455], ["N", 0.3333, 0.5, 0.4455], ["N", 0.5, 0.8333, 0.4455], ["N", 0.5, 0.3333, 0.4455], ["N", 0.6667, 0.6667, 0.4455], ["N", 0.8333, 1.0, 0.4455], ["N", 0.6667, 0.1667, 0.4455], ["N", 0.8333, 0.5, 0.4455], ["N", 0.0, 0.8333, 0.4455], ["N", 1.0, 0.3333, 0.4455], ["Ga", 0.1667, 0.6667, 0.4063], ["Ga", 0.3333, 1.0, 0.4063], ["Ga", 0.1667, 0.1667, 0.4063], ["Ga", 0.3333, 0.5, 0.4063], ["Ga", 0.5, 0.8333, 0.4063], ["Ga", 0.5, 0.3333, 0.4063], ["Ga", 0.6667, 0.6667, 0.4063], ["Ga", 0.8333, 1.0, 0.4063], ["Ga", 0.6667, 0.1667, 0.4063], ["Ga", 0.8333, 0.5, 0.4063], ["Ga", 0.0, 0.8333, 0.4063], ["Ga", 1.0, 0.3333, 0.4063], ["N", 0.0, 0.5, 0.3935], ["N", 0.1667, 0.8333, 0.3935], ["N", 0.0, 0.0, 0.3935], ["N", 0.1667, 0.3333, 0.3935], ["N", 0.3333, 0.6667, 0.3935], ["N", 0.3333, 0.1667, 0.3935], ["N", 0.5, 0.5, 0.3935], ["N", 0.6667, 0.8333, 0.3935], ["N", 0.5, 0.0, 0.3935], ["N", 0.6667, 0.3333, 0.3935], ["N", 0.8333, 0.6667, 0.3935], ["N", 0.8333, 0.1667, 0.3935], ["Ga", 0.0, 0.5, 0.3542], ["Ga", 0.1667, 0.8333, 0.3542], ["Ga", 0.0, 0.0, 0.3542], ["Ga", 0.1667, 0.3333, 0.3542], ["Ga", 0.3333, 0.6667, 0.3542], ["Ga", 0.3333, 0.1667, 0.3542], ["Ga", 0.5, 0.5, 0.3542], ["Ga", 0.6667, 0.8333, 0.3542], ["Ga", 0.5, 0.0, 0.3542], ["Ga", 0.6667, 0.3333, 0.3542], ["Ga", 0.8333, 0.6667, 0.3542], ["Ga", 0.8333, 0.1667, 0.3542], ["N", 0.1667, 0.6667, 0.3414], ["N", 0.3333, 1.0, 0.3414], ["N", 0.1667, 0.1667, 0.3414], ["N", 0.3333, 0.5, 0.3414], ["N", 0.5, 0.8333, 0.3414], ["N", 0.5, 0.3333, 0.3414], ["N", 0.6667, 0.6667, 0.3414], ["N", 0.8333, 1.0, 0.3414], ["N", 0.6667, 0.1667, 0.3414], ["N", 0.8333, 0.5, 0.3414], ["N", 0.0, 0.8333, 0.3414], ["N", 1.0, 0.3333, 0.3414], ["H", 0.3333, 1.0, 0.321], ["H", 0.1667, 0.1667, 0.321], ["H", 0.3333, 0.5, 0.321], ["H", 0.5, 0.8333, 0.321], ["H", 0.6667, 0.6667, 0.321], ["H", 0.6667, 0.1667, 0.321], ["H", 0.8333, 0.5, 0.321], ["H", 0.0, 0.8333, 0.321], ["H", 1.0, 0.3333, 0.321], ["Ga", 0.0254, 0.5064, 0.0006], ["Ga", 0.1632, 0.8373, 0.0071], ["Ga", 0.9961, 0.002, 0.9978], ["Ga", 0.1684, 0.337, 0.009], ["Ga", 0.3119, 0.6571, 0.9998], ["Ga", 0.3326, 0.1807, 0.998], ["Ga", 0.5055, 0.5041, 0.0033], ["Ga", 0.6572, 0.8273, 0.9944], ["Ga", 0.4879, 0.9894, 0.9987], ["Ga", 0.6739, 0.3349, 0.9961], ["Ga", 0.84, 0.6651, 0.9953], ["Ga", 0.8421, 0.1764, 0.9954], ["N", 0.1673, 0.677, 0.017], ["N", 0.3313, 0.0087, 0.0121], ["N", 0.1617, 0.1653, 0.0137], ["N", 0.3378, 0.504, 0.0142], ["N", 0.4899, 0.8238, 0.0113], ["N", 0.506, 0.3364, 0.0126], ["N", 0.6744, 0.6703, 0.0115], ["N", 0.8274, 0.9994, 0.0101], ["N", 0.6627, 0.1604, 0.0101], ["N", 0.8451, 0.5004, 0.0108], ["N", 0.9957, 0.8371, 0.0125], ["N", 0.001, 0.3342, 0.0152], ["Ga", 0.1666, 0.6666, 0.0546], ["Ga", 0.3355, 0.0029, 0.0521], ["Ga", 0.1655, 0.1634, 0.0528], ["Ga", 0.336, 0.5027, 0.0536], ["Ga", 0.4998, 0.8323, 0.0508], ["Ga", 0.5019, 0.3331, 0.0517], ["Ga", 0.6698, 0.6695, 0.0511], ["Ga", 0.8314, 0.0002, 0.0498], ["Ga", 0.6668, 0.1663, 0.0501], ["Ga", 0.8348, 0.5003, 0.0503], ["Ga", 0.9965, 0.8333, 0.0521], ["Ga", 0.9968, 0.3325, 0.0535], ["N", 0.0, 0.5, 0.0649], ["N", 0.1667, 0.8333, 0.0649], ["N", 0.0, 0.0, 0.0649], ["N", 0.1667, 0.3333, 0.0649], ["N", 0.3333, 0.6667, 0.0649], ["N", 0.3333, 0.1667, 0.0649], ["N", 0.5, 0.5, 0.0649], ["N", 0.6667, 0.8333, 0.0649], ["N", 0.5, 0.0, 0.0649], ["N", 0.6667, 0.3333, 0.0649], ["N", 0.8333, 0.6667, 0.0649], ["N", 0.8333, 0.1667, 0.0649], ["Ga", 0.0, 0.5, 0.1041], ["Ga", 0.1667, 0.8333, 0.1041], ["Ga", 0.0, 0.0, 0.1041], ["Ga", 0.1667, 0.3333, 0.1041], ["Ga", 0.3333, 0.6667, 0.1041], ["Ga", 0.3333, 0.1667, 0.1041], ["Ga", 0.5, 0.5, 0.1041], ["Ga", 0.6667, 0.8333, 0.1041], ["Ga", 0.5, 0.0, 0.1041], ["Ga", 0.6667, 0.3333, 0.1041], ["Ga", 0.8333, 0.6667, 0.1041], ["Ga", 0.8333, 0.1667, 0.1041], ["N", 0.1667, 0.6667, 0.117], ["N", 0.3333, 1.0, 0.117], ["N", 0.1667, 0.1667, 0.117], ["N", 0.3333, 0.5, 0.117], ["N", 0.5, 0.8333, 0.117], ["N", 0.5, 0.3333, 0.117], ["N", 0.6667, 0.6667, 0.117], ["N", 0.8333, 1.0, 0.117], ["N", 0.6667, 0.1667, 0.117], ["N", 0.8333, 0.5, 0.117], ["N", 0.0, 0.8333, 0.117], ["N", 1.0, 0.3333, 0.117], ["Ga", 0.1667, 0.6667, 0.1562], ["Ga", 0.3333, 1.0, 0.1562], ["Ga", 0.1667, 0.1667, 0.1562], ["Ga", 0.3333, 0.5, 0.1562], ["Ga", 0.5, 0.8333, 0.1562], ["Ga", 0.5, 0.3333, 0.1562], ["Ga", 0.6667, 0.6667, 0.1562], ["Ga", 0.8333, 1.0, 0.1562], ["Ga", 0.6667, 0.1667, 0.1562], ["Ga", 0.8333, 0.5, 0.1562], ["Ga", 0.0, 0.8333, 0.1562], ["Ga", 1.0, 0.3333, 0.1562], ["N", 0.0, 0.5, 0.169], ["N", 0.1667, 0.8333, 0.169], ["N", 0.0, 0.0, 0.169], ["N", 0.1667, 0.3333, 0.169], ["N", 0.3333, 0.6667, 0.169], ["N", 0.3333, 0.1667, 0.169], ["N", 0.5, 0.5, 0.169], ["N", 0.6667, 0.8333, 0.169], ["N", 0.5, 0.0, 0.169], ["N", 0.6667, 0.3333, 0.169], ["N", 0.8333, 0.6667, 0.169], ["N", 0.8333, 0.1667, 0.169], ["Ga", 0.0, 0.5, 0.2083], ["Ga", 0.1667, 0.8333, 0.2083], ["Ga", 0.0, 0.0, 0.2083], ["Ga", 0.1667, 0.3333, 0.2083], ["Ga", 0.3333, 0.6667, 0.2083], ["Ga", 0.3333, 0.1667, 0.2083], ["Ga", 0.5, 0.5, 0.2083], ["Ga", 0.6667, 0.8333, 0.2083], ["Ga", 0.5, 0.0, 0.2083], ["Ga", 0.6667, 0.3333, 0.2083], ["Ga", 0.8333, 0.6667, 0.2083], ["Ga", 0.8333, 0.1667, 0.2083], ["N", 0.1667, 0.6667, 0.2211], ["N", 0.3333, 1.0, 0.2211], ["N", 0.1667, 0.1667, 0.2211], ["N", 0.3333, 0.5, 0.2211], ["N", 0.5, 0.8333, 0.2211], ["N", 0.5, 0.3333, 0.2211], ["N", 0.6667, 0.6667, 0.2211], ["N", 0.8333, 1.0, 0.2211], ["N", 0.6667, 0.1667, 0.2211], ["N", 0.8333, 0.5, 0.2211], ["N", 0.0, 0.8333, 0.2211], ["N", 1.0, 0.3333, 0.2211], ["H", 0.3333, 1.0, 0.2416], ["H", 0.1667, 0.1667, 0.2416], ["H", 0.3333, 0.5, 0.2416], ["H", 0.5, 0.8333, 0.2416], ["H", 0.6667, 0.6667, 0.2416], ["H", 0.6667, 0.1667, 0.2416], ["H", 0.8333, 0.5, 0.2416], ["H", 0.0, 0.8333, 0.2416], ["H", 1.0, 0.3333, 0.2416], ["O", 0.069, 0.2819, 0.7742], ["N", 0.31, 0.2149, 0.962], ["O", 0.5518, 0.7887, 0.8306], ["O", 0.4343, 0.9489, 0.9623], ["La", 0.9636, 0.1829, 0.6215], ["La", 0.9656, 0.6972, 0.806], ["N", 0.6828, 0.3443, 0.9585], ["La", 0.3139, 0.4797, 0.7572], ["Pr", 0.3026, 0.4197, 0.8816], ["O", 0.4196, 0.9911, 0.7742], ["O", 0.4937, 0.232, 0.8089], ["Pr", 0.1844, 0.5677, 0.6255], ["O", 0.3298, 0.4528, 0.8063], ["Pr", 0.5312, 0.4498, 0.8136], ["O", 0.8303, 0.8094, 0.8864], ["O", 0.9852, 0.4479, 0.5994], ["O", 0.7527, 0.6367, 0.8298], ["O", 0.7495, 0.8592, 0.7744], ["Pr", 0.1978, 0.8029, 0.7539], ["O", 0.34, 0.1829, 0.6011], ["Pr", 0.5323, 0.2255, 0.7591], ["N", 0.369, 0.7207, 0.8932], ["O", 0.5287, 0.2145, 0.7134], ["Pr", 0.5288, 0.1947, 0.6254], ["O", 0.6493, 0.4364, 0.6475], ["O", 0.7307, 0.3419, 0.8536], ["O", 0.4595, 0.9946, 0.6008], ["N", 0.0284, 0.9552, 0.8051], ["O", 0.4567, 0.5254, 0.6697], ["Pr", 0.1124, 0.2608, 0.9458], ["O", 0.9354, 0.1014, 0.6652], ["La", 0.6505, 0.1226, 0.9404], ["O", 0.5198, 0.6572, 0.7336], ["O", 0.941, 0.5277, 0.897], ["La", 0.5561, 0.8822, 0.6245], ["N", 0.8488, 0.2572, 0.713], ["O", 0.1339, 0.1878, 0.7211], ["O", 0.6904, 0.347, 0.5974], ["N", 0.8806, 0.6775, 0.9583], ["N", 0.2633, 0.1997, 0.854], ["Pr", 0.8615, 0.5411, 0.6202], ["Pr", 0.3907, 0.0125, 0.6896], ["Pr", 0.4806, 0.2071, 0.8727], ["O", 0.2757, 0.746, 0.6626], ["N", 0.7395, 0.0161, 0.5942], ["Pr", 0.0615, 0.0295, 0.8774], ["N", 0.169, 0.5446, 0.7181], ["Pr", 0.1097, 0.2513, 0.8203], ["N", 0.3221, 0.679, 0.7751], ["O", 0.017, 0.0248, 0.6002], ["O", 0.8488, 0.9033, 0.718], ["O", 0.4845, 0.0221, 0.8479], ["La", 0.2885, 0.0117, 0.8174], ["O", 0.1523, 0.913, 0.9003], ["O", 0.1183, 0.7511, 0.6003], ["Pr", 0.9174, 0.4956, 0.9447], ["O", 0.9598, 0.613, 0.7633], ["Pr", 0.7362, 0.0163, 0.6938], ["Pr", 0.3888, 0.6793, 0.9395], ["N", 0.2796, 0.111, 0.6585], ["Pr", 0.0727, 0.3252, 0.6942], ["La", 0.997, 0.0473, 0.7556], ["O", 0.1841, 0.3484, 0.6009], ["La", 0.9465, 0.3918, 0.7527], ["Pr", 0.7283, 0.6666, 0.7425], ["La", 0.5744, 0.903, 0.8728], ["Pr", 0.7725, 0.5787, 0.8739], ["O", 0.3881, 0.6801, 0.6001], ["O", 0.5624, 0.4618, 0.7686], ["Pr", 0.1468, 0.9477, 0.6224], ["O", 0.1613, 0.3805, 0.6513], ["N", 0.8621, 0.1258, 0.8386], ["La", 0.7245, 0.3428, 0.6871], ["O", 0.078, 0.2247, 0.8998], ["O", 0.1378, 0.4299, 0.852], ["Pr", 0.5376, 0.8573, 0.7595], ["O", 0.7374, 0.2602, 0.7764], ["O", 0.3306, 0.4534, 0.9272], ["N", 0.1714, 0.8838, 0.7122], ["N", 0.1034, 0.9313, 0.7838], ["Pr", 0.1616, 0.7229, 0.881], ["O", 0.6069, 0.1001, 0.6603], ["Pr", 0.0646, 0.9972, 0.6882], ["Pr", 0.8334, 0.8321, 0.9361], ["Pr", 0.5072, 0.3726, 0.9375], ["La", 0.6957, 0.6516, 0.6682], ["Pr", 0.9072, 0.2906, 0.875], ["O", 0.5034, 0.9011, 0.7151], ["Pr", 0.398, 0.6752, 0.693], ["O", 0.7169, 0.1059, 0.8973], ["O", 0.5416, 0.4454, 0.8847], ["O", 0.7827, 0.5749, 0.7043], ["Pr", 0.0621, 0.6657, 0.6883], ["Pr", 0.2728, 0.0058, 0.9413], ["O", 0.9716, 0.789, 0.6558], ["La", 0.3107, 0.6532, 0.821], ["O", 0.6216, 0.819, 0.6652], ["N", 0.4647, 0.1632, 0.9176], ["N", 0.1698, 0.556, 0.97], ["N", 0.6253, 0.7941, 0.9569], ["La", 0.7895, 0.8809, 0.8206], ["N", 0.8923, 0.24, 0.9597], ["O", 0.0123, 0.0149, 0.9604], ["Pr", 0.6812, 0.1778, 0.8198], ["N", 0.1548, 0.7564, 0.8346], ["O", 0.9485, 0.4808, 0.657], ["Pr", 0.3374, 0.339, 0.6399]]}, "definitions": "The barrier for holes is the channel's valence edge less the insulator's, and that for electrons is the insulator's conduction edge less the channel's. By our own rule, the glass's valence edge passes over one filled level for every 20 anions, which in oxides usually puts it 0.2 to 0.7 eV under the highest, and with nitrogen can put it further. Its conduction edge passes over up to as many empty levels that are spread over fewer than ten atoms.", "run_times": ["r²SCAN and HSE06 on the channel's crystal in our DFT code (4 atoms): 11 s on 16 vCPUs (Intel Xeon).", "melt, quench and vibrations of the glass with PET-MAD, 6 runs (92 atoms): 854 to 1,510 s each on 4 vCPUs (AMD EPYC, Intel Xeon).", "r²SCAN relaxation of the glass in our DFT code, 6 runs (92 atoms): 516 to 866 s each on 16 vCPUs (AMD EPYC, Intel Xeon).", "levels of the glass in our DFT code, once with HSE06 and twice with dielectric-dependent PBE0, 6 runs (92 atoms): 494 to 630 s each on 16 vCPUs (Intel Xeon).", "melt and quench of the insulator on the channel with PET-MAD, 10 runs (275 atoms): 688 to 1,567 s each on 16 vCPUs (AMD EPYC, Intel Xeon).", "r²SCAN relaxation of the stack in our DFT code, 10 runs (365 atoms): 787 to 1,278 s each on 16 vCPUs (AMD EPYC, Intel Xeon)."]}